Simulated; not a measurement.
{"formula": "LaNiGa", "space_group": "Pnma", "property": "electric field gradients and quadrupole couplings", "method": {"name": "r²SCAN", "program": "our DFT code", "known_error": "In our tests on 74 crystals, 83 quadrupole couplings of various elements lay typically 10% from the measured ones, and within 25% four times in five, though small ones can be far off."}, "notes": ["The gradients are for atoms at rest. Vzz is the tensor's principal value of largest size. A coupling is the size of eQVzz/h, for the isotope's tabulated quadrupole moment Q (Stone, IAEA, INDC(NDS)-0833, 2021).", "The gradient at Ni is less sure than the known error says. In our repeats of gradients over 0.3 × 10²¹ V/m² that passed our other checks, our DFT code's and VASP's sizes differed by over a quarter at 17 of 48 sites of Ni and 12 of 44 of Ir, against 4% of all others."], "caution": "Some of these results are doubtful; see the notes after them.", "values": {"sites": {"La": {"Vzz_1e21_V_per_m2": -7.65, "asymmetry": 0.92, "isotope": "139La", "quadrupole_coupling_size_MHz": 38.1, "highest_NQR_line_MHz": 7.43}, "Ni": {"Vzz_1e21_V_per_m2": 1.71, "asymmetry": 0.18, "isotope": "61Ni", "quadrupole_coupling_size_MHz": 6.68, "highest_NQR_line_MHz": 3.36}, "Ga": {"Vzz_1e21_V_per_m2": -4.2, "asymmetry": 0.05, "Vzz_axis": "at 33° to its shortest bond (to Ni)", "isotope": "69Ga", "quadrupole_coupling_size_MHz": 17.4, "highest_NQR_line_MHz": 8.69}}}, "structure": {"cell": {"a": 7.529, "b": 4.624, "c": 6.749}, "sites": [["La", "4c", 0.0352, 0.25, 0.1768], ["Ni", "4c", 0.3502, 0.25, 0.9192], ["Ga", "4c", 0.1778, 0.25, 0.6096]], "relaxed_in": "r²SCAN", "starting_structure": "a guess, made by putting other elements into a known structure and scaling its cell"}, "ground_state": {"method": "r²SCAN", "program": "our DFT code", "energy_above_hull_meV_per_atom": 41, "magnetic_order": "none"}, "notes_on_the_results": {"notes": ["Among the atoms of Ga, Vzz lies along 2 different directions.", "By Löwdin's projections, Ga's p orbital along the axis of Vzz holds 0.83 electrons, and the two across it 0.77 each on average. These counts move charge from anions to cations, so they compare only between sites with like neighbours, and to about 0.03 electron. In our tests an imbalance of under 0.2 electron followed the gradient poorly.", "At La and Ni, a coarser mesh of k-points may change the gradient by up to a quarter, or by 0.04 × 10²¹ V/m² where it is small.", "Where the asymmetry is near 1, Vzz's sign and axis say little.", "The remaining notes are on the crystal's structure and ground state.", "The crystal's relaxation moved far from the starting structure.", "The crystal lies 41 meV per atom above another structure of this formula, one from the Materials Project in space group P2_1/c."]}, "run_times": {"this_property": ["Our DFT code, r²SCAN single point with electric field gradients, 2 runs (12 atoms): 15 s (400 k-points) and 41 s (840 k-points) on 16 vCPUs (Intel Xeon).", "Our DFT code, r²SCAN single point (12 atoms, 400 k-points): 18 s on 16 vCPUs (Intel Xeon).", "Together these used 20 vCPU-minutes."]}}